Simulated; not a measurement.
{"formula": "Sc3Co7Ni2", "space_group": "R-3m", "property": "Bader charges", "method": {"name": "r²SCAN, with Bader's analysis of the density", "program": "our DFT code", "known_error": "In our tests on over 100 crystals, our DFT code's and VASP's mean charges of an element differed by 0.01 e in the median, and by about 0.3 e at most, in perchlorates, where our DFT code's match a calculation with all the electrons."}, "notes": ["Sites are numbered by element in the order of the structure's list, and are given only where an element's atoms differ by 0.05 e or more.", "A Bader charge is not an oxidation state: in a salt it's usually smaller, and in an alloy it also counts how the atoms share the space.", "Our own script averages the atoms' charges, and gives any maximum of the density on a bond between two like atoms of a non-metal or metalloid to those atoms.", "Electrons between the atoms, as in an electride, count as an atom's unless the density has a maximum there.", "The remaining notes are on the crystal's structure and ground state.", "r²SCAN puts the magnetic metals Cr, Fe and Co too low in energy beside many of their compounds, so one that has been made can seem unstable, most of all where that element is among its competing phases.", "r²SCAN can give a metal moments that are too large, or that the real one lacks, and can choose the wrong order."], "values": {"mean_charges_e": {"Sc": 1.54, "Co": -0.52, "Ni": -0.49}, "charges_of_unlike_sites_e": {"Sc1": 1.63, "Sc2": 1.49, "Co1": -0.67, "Co2": -0.49}, "mean_basin_volumes_Å3": {"Sc": 10.6, "Co": 14.2, "Ni": 13.3}}, "structure": {"cell": {"a": 4.773, "c": 24.009}, "sites": [["Sc", "3a", 0, 0, 0], ["Sc", "6c", 0, 0, 0.1404], ["Co", "3b", 0, 0, 0.5], ["Co", "18h", 0.1664, 0.8336, 0.2503], ["Ni", "6c", 0, 0, 0.3332]], "relaxed_in": "r²SCAN", "starting_structure": "a calculated one from the Alexandria database"}, "ground_state": {"method": "r²SCAN", "program": "our DFT code", "energy_above_hull_meV_per_atom": 38, "magnetic_order": "ferromagnetic"}, "run_times": {"this_property": ["Our DFT code, r²SCAN single point with Bader charges (12 atoms, 784 k-points, spin-polarised): 50 s on 16 vCPUs (AMD EPYC)."]}}